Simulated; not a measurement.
{"formula": "RaNiIO6", "space_group": "P312", "property": "effective masses", "method": {"name": "r²SCAN without spin–orbit coupling or phonons, as the bare bands' conductivity masses, averaged over each edge's carriers at 300 K", "program": "The DFT code and BoltzTraP2 26.3.1"}, "notes": ["A carrier's mass is the harmonic mean over directions.", "The distance to the next band is the least at one k-point, among the states within 0.1 eV of the edge.", "The masses are averaged over magnetic domains.", "A density-of-states mass is that of one band with both spins which would hold as many carriers.", "The moments are held in their order, which a real crystal may have lost at 300 K. Another order, even of nearly the same energy, can halve or double a heavy mass.", "The remaining notes are on the crystal's structure and ground state.", "Nearly all the compounds of Ra from which the hull is built are copies of like elements' compounds, so a missing competing phase is likelier than usual.", "r²SCAN can choose the wrong magnetic order, or give one to a crystal that really has none."], "caution": "Some of these results are doubtful; see the notes after them.", "values": {"electron_mass_mₑ": 3.0, "electron_masses_by_direction_mₑ": {"in the ab plane": 2.5, "along c": 5.8}, "electron_density_of_states_mass_mₑ": 2.4, "effective_density_of_conduction_states_at_300_K_per_cm3": 9.3e+19, "conduction_bottom_at": "L", "distance_to_the_next_conduction_band_of_its_spin_eV": 2.26, "distance_to_the_conduction_bottom_of_the_other_spin_eV": 1.01, "hole_mass_mₑ": 5.6, "hole_masses_by_direction_mₑ": {"in the ab plane": 4.6, "along c": 11}, "hole_density_of_states_mass_mₑ": 3.7, "effective_density_of_valence_states_at_300_K_per_cm3": 1.8e+20, "valence_top_at": "Γ", "distance_to_the_next_valence_band_of_its_spin_eV": 0.88, "distance_to_the_valence_top_of_the_other_spin_eV": 0.58}, "structure": {"cell": {"a": 5.124, "c": 6.008}, "sites": [["Ra", "1a", 0, 0, 0], ["Ni", "1d", "1/3", "2/3", 0.5], ["I", "1f", "2/3", "1/3", 0.5], ["O", "6l", 0.3882, 0.0103, 0.6796]], "relaxed_in": "r²SCAN", "starting_structure": "a calculated one, made by putting other elements into a structure from the Materials Project or the Crystallography Open Database, with its cell estimated from like compounds, by learned potentials and a fit to DFT's volumes"}, "ground_state": {"method": "r²SCAN", "program": "dft", "energy_above_hull_meV_per_atom": 0, "magnetic_order": "ferromagnetic", "kind_of_order_is_decided_in_this_method": false}, "notes_on_the_results": {"notes": ["The gap of these bands, 0.67 eV, is well under HSE06's, 2.26, but HSE06 can overstate the gaps of such compounds, so either may be the nearer.", "The remaining notes are on the crystal's structure and ground state.", "The magnetic order is undecided, since the lowest states are too close to rank with confidence.", "A distortion to a lower symmetry strains the crystal by up to 2.2% and shifts atoms by up to 0.10 Å, which is averaged out in the structure that is given.", "Without a U, the gap in r²SCAN of a compound with moments on an open d shell can be several times too narrow."], "on_the_method": {"known_error": "We have no test on magnets or on bands as narrow as its electrons' and holes', whose masses depend strongly on the functional, and whose real carriers often hop as small polarons."}}, "run_times": {"this_property": ["r²SCAN single point with band energies, 5 runs (9 atoms, 294 k-points, spin-polarised): from 33 s (bands at 43 k-points) to 62 s (bands at 320 k-points) on 16 vCPUs (AMD EPYC), summing to 4.1 min.", "BoltzTraP2, band interpolation and Boltzmann transport (9 atoms, 2 bands, 404 irreducible k-points): 7 s on 4 vCPUs (AMD EPYC).", "Together these used 66 vCPU-minutes."]}}